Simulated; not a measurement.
{"formula": "K3Ce3UTe8", "space_group": "R-3m", "property": "orbital make-up of the electronic states", "method": {"name": "r²SCAN+rVV10, with Löwdin's projections of the states", "program": "our DFT code", "known_error": "In our tests on 61 crystals, our DFT code and VASP agreed within 0.05 eV on a centre and 1 point on a share nine times in ten, but another choice of orbitals often changes a share by 10 to 60% of itself, and typically moves a centre by 0.1 eV, or by 0.3 for an early metal's d and 0.7 for a metal's p."}, "notes": ["Our DFT code projects the states on free atoms' orbitals, made orthogonal by Löwdin's method, and our own script averages over energy, so counts and shares are approximate.", "The remaining notes are on the crystal's structure and ground state.", "r²SCAN leaves the 4f electron of trivalent Ce at the Fermi level, which can make an insulator a metal. A partly filled 4f shell has several states in r²SCAN, and a calculation can end in one that is up to 0.1 eV per atom above the lowest.", "A partly filled 5f shell has several states in r²SCAN, and a calculation can end in one that is up to 0.1 eV per atom above the lowest, with another gap and another ranking of the magnetic orders.", "The ground state's moments on uranium are the spins alone, without the orbital moments that spin–orbit coupling brings. The real moments on uranium, and their order, may be quite different, or they may vanish.", "Spin–orbit coupling, which is left out, splits the 5f bands of uranium, and may change the band gap markedly.", "Beside the open 4f shell of trivalent Ce, Eu or Yb, the gap in r²SCAN+rVV10 usually opens at the 4f levels, and was 4 to 8 times too narrow in our tests on five oxides.", "r²SCAN+rVV10 can choose the wrong magnetic order, or give one to a crystal that really has none."], "caution": "The crystal's structure or ground state is in some doubt; see the notes after the results.", "structure": {"cell": {"a": 9.187, "c": 24.408}, "sites": [["K", "9d", 0.5, 0, 0.5], ["Ce", "9e", 0.5, 0, 0], ["U", "3a", 0, 0, 0], ["Te", "6c", 0, 0, 0.2602], ["Te", "18h", 0.1618, 0.8382, 0.0706]], "relaxed_in": "r²SCAN+rVV10", "starting_structure": "a calculated one from the Alexandria database"}, "values": {"filled_shells": null, "shares_of_the_band_edges_percent": null}, "ground_state": {"method": "r²SCAN+rVV10", "program": "our DFT code", "energy_above_hull_meV_per_atom": 37, "magnetic_order": "antiferromagnetic", "kind_of_order_is_decided_in_this_method": false}, "notes_on_the_results": {"notes": ["A run for this analysis departs from the ground state's: a moment differs by 2.05 μB. So one of the two isn't converged, or they are in different states. For that reason its figures, which follow, don't count as the crystal's values. Filled states per atom, of the shells that this analysis covers, with their centre, and in brackets their mean energies around the 10% and the 90% mark: K 3p, 6.0 electrons at −14.22 eV (−14.27 to −14.18); Ce 5d, 1.8 electrons at −2.86 eV (−9.03 to −1.70); Ce 4f, 1.2 electrons at −0.18 eV (−1.47 to 0.00); U 6d, 2.4 electrons at −3.32 eV (−10.53 to −1.90); U 5f, 2.9 electrons at −0.99 eV (−1.86 to −0.56); Te 5s, 1.7 electrons at −10.50 eV (−10.79 to −10.19); Te 5p, 4.6 electrons at −2.09 eV (−3.05 to −1.26). Energies are from the valence-band top, and states are counted down to −12 eV, or −17 for K 3p, Ce 5d, U 6d, Te 5s and Te 5p. A shell may have gaps between its marks, and a little weight in a distant band can pull either one far out. The d shells of Ce and U are wide enough to take in part of their neighbours' states, so their counts can be too high. The highest energy at which K 3p holds most of the states is −14.17 eV, and the next band begins 3.00 eV above that. In reality the 5f states of U are much changed by spin–orbit coupling and by correlation, which are left out, so their figures are only a rough guide.", "A run for this analysis departs from the ground state's: a moment differs by 2.05 μB. So one of the two isn't converged, or they are in different states. For that reason its figures, which follow, don't count as the crystal's values. States within 0.3 eV of the valence-band top: 99% Ce 4f and 1% Te 5p. The highest filled state itself is 100% Ce 4f. States within 0.3 eV of the conduction-band bottom: 75% U 5f, 16% Te 5p, 4% Ce 5d and 3% Ce 4f. The lowest empty state itself is 83% U 5f, 8% Ce 5d, 7% Te 5p, 1% Ce 4f and 1% Te 5s. The analysis covers only Ce 5d, Ce 4f, U 6d, U 5f, Te 5s and Te 5p, so any other shell, such as the s of K, Ce and U, counts among the other orbitals, however large its part. In reality the 5f states of U are much changed by spin–orbit coupling and by correlation, which are left out, so their figures are only a rough guide.", "The remaining notes are on the crystal's structure and ground state.", "A distortion to a lower symmetry shifts atoms by up to 0.01 Å, which is averaged out in the structure that is given.", "A further run with spin–orbit coupling ended with markedly other moments than the ground state's, which may or may not be the coupling's doing."]}, "run_times": {"this_property": ["Our DFT code, r²SCAN+rVV10 single point with density of states, with its SCF unconverged, 2 runs (30 atoms, 196-point k-mesh for the density of states, spin-polarised): 13 min (48 k-points) and 42 min (108 k-points) on 16 vCPUs (Intel Xeon).", "Our DFT code, r²SCAN+rVV10 single point with density of states, 2 runs (30 atoms, 196-point k-mesh for the density of states, spin-polarised): 37 min (48 k-points) and 89 min (108 k-points) on 32 vCPUs.", "Together these used 82 vCPU-hours."]}}